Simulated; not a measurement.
{"formula": "Ba2Ca8Mg", "space_group": "P4/mmm", "property": "Bader charges", "method": {"name": "r²SCAN, with Bader's analysis of the density", "program": "our DFT code", "known_error": "In our tests on over 100 crystals, our DFT code's and VASP's mean charges of an element differed by 0.01 e in the median, and by about 0.3 e at most, in perchlorates, where our DFT code's match a calculation with all the electrons."}, "notes": ["Sites are numbered by element in the order of the structure's list, and are given only where an element's atoms differ by 0.05 e or more.", "A Bader charge is not an oxidation state: in a salt it's usually smaller, and in an alloy it also counts how the atoms share the space.", "Our own script averages the atoms' charges, and gives any maximum of the density on a bond between two like atoms of a non-metal or metalloid to those atoms."], "caution": "Some of these results are doubtful; see the notes after them.", "values": {"mean_charges_e": null}, "structure": {"cell": {"a": 5.88, "c": 14.858}, "sites": [["Ba", "2g", 0, 0, 0.3048], ["Ca", "2e", 0, 0.5, 0.5], ["Ca", "2h", 0.5, 0.5, 0.3143], ["Ca", "4i", 0, 0.5, 0.1267], ["Mg", "1a", 0, 0, 0]], "relaxed_in": "r²SCAN", "starting_structure": "a calculated one from the Alexandria database"}, "ground_state": {"method": "r²SCAN", "program": "our DFT code", "energy_above_hull_meV_per_atom": 83, "magnetic_order": "antiferromagnetic"}, "notes_on_the_results": {"notes": ["A run for this analysis departs from the ground state's: a moment differs by 0.36 μB. So one of the two isn't converged, or they are in different states. For that reason its figures, which follow, don't count as the crystal's values.", "Bader charges, in e, as each element's mean: Ba +0.61, Ca +0.17 and Mg −2.58.", "Where an element's atoms differ, their charges by site are: Ca1 −0.40, Ca2 +0.14 and Ca3 +0.47.", "The atoms' regions have mean volumes, in Å³, of: Ba 42.6, Ca 43.4 and Mg 81.5.", "The remaining notes are on the crystal's structure and ground state.", "DFT often gives a metal weak moments that the real one lacks, so this one's may not be real."]}, "run_times": {"this_property": ["Our DFT code, r²SCAN single point with Bader charges, 2 runs (22 atoms, 100 k-points, spin-polarised): 2.8 to 10 min each on 16 vCPUs."]}}